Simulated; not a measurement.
{"formula": "Y2Rh4Ga3Al", "space_group": "P-4m2", "property": "electric field gradients and quadrupole couplings", "method": {"name": "r²SCAN", "program": "dft", "known_error": "In our tests on 74 crystals, 83 quadrupole couplings of various elements lay typically 10% from the measured ones, and within 25% four times in five, though small ones can be far off."}, "notes": ["The gradients are for atoms at rest. Vzz is the tensor's principal value of largest size. A coupling is the size of eQVzz/h, for the isotope's tabulated quadrupole moment Q (Stone, IAEA, INDC(NDS)-0833, 2021). A site's number counts its element's sites in the structure's order."], "caution": "Some of these results are doubtful; see the notes after them.", "values": {"sites": {"Y": {"Vzz_1e21_V_per_m2": -0.65, "asymmetry": 0.65}, "Rh1": {"Vzz_1e21_V_per_m2": 8.97, "asymmetry": 0.0}, "Rh2": {"Vzz_1e21_V_per_m2": 8.96, "asymmetry": 0.0}, "Rh3": {"Vzz_1e21_V_per_m2": -1.88, "asymmetry": 0.53}, "Ga1": {"Vzz_1e21_V_per_m2": null}, "Ga2": {"Vzz_1e21_V_per_m2": -2.77, "asymmetry": 0.0, "isotope": "69Ga", "quadrupole_coupling_size_MHz": 11.4, "highest_NQR_line_MHz": 5.72}, "Al": {"Vzz_1e21_V_per_m2": -0.32, "asymmetry": 0.0, "Vzz_axis": "along c", "isotope": "27Al", "quadrupole_coupling_size_MHz": 1.12, "highest_NQR_line_MHz": 0.336}}}, "structure": {"cell": {"a": 4.22, "c": 9.952}, "sites": [["Y", "2g", 0, 0.5, 0.2354], ["Rh", "1a", 0, 0, 0], ["Rh", "1b", 0.5, 0.5, 0], ["Rh", "2g", 0, 0.5, 0.6294], ["Ga", "1c", 0.5, 0.5, 0.5], ["Ga", "2g", 0, 0.5, 0.8738], ["Al", "1d", 0, 0, 0.5]], "relaxed_in": "r²SCAN", "starting_structure": "a calculated one from the Alexandria database"}, "ground_state": {"method": "r²SCAN", "program": "dft", "energy_above_hull_meV_per_atom": 61, "magnetic_order": "none"}, "notes_on_the_results": {"notes": ["In 10²¹ V/m², Vzz comes out as −0.05 (asymmetry 0.00) at Ga1. That isn't given as a value, since it changes much with the k-points.", "At Al, a coarser mesh of k-points changes the gradient by 7%.", "By Löwdin's projections, Al's p orbital along the axis of Vzz holds 0.76 electrons, and the two across it 0.66 each on average. These counts move charge from anions to cations, so they compare only between sites with like neighbours, and to about 0.03 electron. In our tests an imbalance of under 0.2 electron followed the gradient poorly.", "At Y, Rh1, Rh2, Rh3 and Ga2, a coarser mesh of k-points may change the gradient by up to a quarter, or by 0.04 × 10²¹ V/m² where it is small."]}, "run_times": {"this_property": ["r²SCAN single point with electric field gradients (10 atoms, 2,250 k-points): 28 s on 16 vCPUs (AMD EPYC).", "r²SCAN single point with electric field gradients (10 atoms, 1,024 k-points): 76 s on 4 vCPUs (Intel Xeon).", "r²SCAN single point (10 atoms, 486 k-points): 75 s on 4 vCPUs (Intel Xeon).", "Together these used 18 vCPU-minutes."]}}